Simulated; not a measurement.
{"formula": "La2YPdPt2Sn3", "space_group": "Amm2", "property": "relaxed structure and formation energy", "method": {"name": "r²SCAN", "program": "our DFT code", "known_error": "On alloys and other crystals with few anions or none in our tests, it missed measured formation enthalpies by 0.05 eV per atom and volumes by 1.5% on average. Its competing phases and elements may have used any of our builds. Put on one zero, their energies agreed within 0.13 meV per atom in nine of ten, but about one magnetic run in fifty ended in another state."}, "notes": ["A learned potential took the relaxation's first steps, and DFT finished it. No distortion of lower symmetry was looked for, except any that an order of spins or orbitals brings, so the crystal may be unstable against one.", "The values with spin–orbit coupling rest on a further run, with no atom moved. All the others leave it out. In our tests on six compounds, our DFT code and VASP differed by 0.01 eV per atom on average in the coupling's effect on the formation energy.", "The hull is built from a list of measured and predicted phases of these elements, in the same method. Most of those were relaxed by a learned potential and then loosely by DFT, which in a few left the potential's cell as it was.", "In our tests the cohesive energies of 22 transition metals missed by 0.4 eV per atom on average, and a compound carries its elements' errors in proportion.", "The states at the Fermi level are averaged over about 0.1 eV.", "A label such as Sn1 counts that element's sites, in the structure's order.", "Our list of phases has no other structure of this formula, so none was compared.", "r²SCAN puts grey tin, the reference for Sn, about 0.1 eV per atom too far below white tin, the metal (against the real difference in Mehl et al., arXiv:2010.07168). So a metal's formation energy can be about 0.1 eV too high for each Sn atom, as our fit to measured intermetallics also finds, with a wide scatter. That changes its energy above the hull only where elemental Sn is a competing phase."], "structure": {"cell": {"a": 4.15, "b": 13.218, "c": 7.629}, "sites": [["La", "4d", 0, 0.2072, 0], ["Y", "2a", 0, 0, 0.381], ["Pd", "2a", 0, 0, 0.7842], ["Pt", "4e", 0.5, 0.1612, 0.2936], ["Sn", "2b", 0.5, 0, 0.045], ["Sn", "4e", 0.5, 0.1227, 0.6628]], "relaxed_in": "r²SCAN", "before_relaxation": {"source": "a calculated one from the Open Quantum Materials Database", "space_group": "Amm2", "cell": {"a": 4.144, "b": 13.292, "c": 7.685}, "sites": [["La", "4d", 0, 0.2069, 0], ["Y", "2a", 0, 0, 0.3834], ["Pd", "2a", 0, 0, 0.7863], ["Pt", "4e", 0.5, 0.1627, 0.2935], ["Sn", "2b", 0.5, 0, 0.0471], ["Sn", "4e", 0.5, 0.1235, 0.6628]]}}, "values": {"formation_energy_eV_per_atom": -1.101, "energy_above_hull_meV_per_atom": 12, "cohesive_energy_eV_per_atom": 5.24, "band_gap_eV": 0.0, "states_at_fermi_level_per_eV_per_atom": 0.33, "unenhanced_sommerfeld_coefficient_mJ_per_K2_per_mol_of_atoms": 0.78, "density_g_per_cm3": 9.68, "volume_Å3_per_atom": 23.25, "magnetic_order": "none", "formation_energy_with_spin_orbit_eV_per_atom": -1.088, "band_gap_with_spin_orbit_eV": 0.0, "states_at_fermi_level_with_spin_orbit_per_eV_per_atom": 0.33, "dimensions_of_bonding": 3, "is_polar": true, "nearest_neighbours_Å": {"Pd–Sn": 2.79, "Pt–Sn": 2.85, "Y–Pt": 3.05, "La–Pt": 3.11}, "neighbours": {"La": "4 Pt (2 at 3.11 and 2 at 3.13 Å), 1 Pd at 3.20 Å, 6 Sn (2 at 3.30, 2 at 3.45 and 2 at 3.49 Å), 2 Y at 3.98 and 3.99 Å and 2 La at 3.98 Å", "Y": "4 Pt at 3.05 Å, 1 Pd at 3.08 Å and 6 Sn (2 at 3.30 and 4 at 3.40 Å)", "Pd": "6 Sn (4 at 2.79 and 2 at 2.87 Å), 1 Y at 3.08 Å and 2 La at 3.20 Å", "Pt": "3 Sn (1 at 2.85, 1 at 2.86 and 1 at 3.02 Å), 2 Y at 3.05 Å and 4 La (2 at 3.11 and 2 at 3.13 Å)", "Sn1": "2 Pt at 2.85 Å, 2 Pd at 2.87 Å, 2 Y at 3.30 Å, 2 Sn at 3.34 Å and 4 La at 3.45 Å", "Sn2": "2 Pd at 2.79 Å, 2 Pt at 2.86 and 3.02 Å, 2 Sn at 3.24 and 3.34 Å, 4 La (2 at 3.30 and 2 at 3.49 Å) and 2 Y at 3.40 Å"}, "lowest_mixture_of_other_formulas": [{"formula": "La3PdPt2Sn3", "space_group": "P-62m", "share_of_atoms": 0.5, "formation_energy_eV_per_atom": -1.11, "structure_is_from": "OQMD"}, {"formula": "YPtSn", "space_group": "P-62m", "share_of_atoms": 0.333, "formation_energy_eV_per_atom": -1.183, "structure_is_by_analogy": true}, {"formula": "LaPdSn", "space_group": "P-62m", "share_of_atoms": 0.167, "formation_energy_eV_per_atom": -0.985, "structure_is_from": "the Materials Project"}], "energy_above_that_mixture_meV_per_atom": 12}, "notes_on_the_results": {"notes": ["The formation energy is relative to double hcp La, hcp Y (ferromagnetic in r²SCAN, unlike the real metal; the moments lower that metal by about 40 meV per Y atom), fcc Pd (ferromagnetic in r²SCAN, unlike the real metal; the moments lower that metal by about 10 meV per Pd atom), fcc Pt and grey Sn.", "No lower state came from starting with parallel spins."]}, "run_times": {"relaxation_and_ground_state": ["The learned potential PET-MAD, first guess at the structure, which DFT may not use (9 atoms): 16 s on 4 vCPUs (AMD EPYC).", "Our DFT code, r²SCAN single point, 5 runs (9 atoms): from 13 s (168 k-points, light settings) to 45 s (480 k-points) on 4 vCPUs (AMD EPYC), summing to 2.1 min.", "Our DFT code, r²SCAN relaxation (9 atoms, 180 k-points, 5 steps): 18 s on 16 vCPUs (AMD EPYC).", "Our DFT code, r²SCAN single point with band energies (9 atoms, 210 k-points, bands at 197 k-points): 40 s on 16 vCPUs (Intel Xeon).", "Our DFT code, r²SCAN single point with density of states (9 atoms, 96 k-points, 768-point k-mesh for the density of states): 14 s on 16 vCPUs (AMD EPYC).", "Our DFT code, r²SCAN+SOC single point with density of states (9 atoms, 96 k-points, 768-point k-mesh for the density of states): 39 s on 16 vCPUs (AMD EPYC).", "Together these used 39 vCPU-minutes."]}}